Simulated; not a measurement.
{"material": "amorphous Ni₅₄Si₃₄B₁₂", "nominal_atomic_percent": {"B": 12.0, "Ni": 54.0, "Si": 34.0}, "how_its_cells_were_made": "The learned potential PET-MAD-S 1.6 cooled 6 melts of about 100 atoms (starting temperature 2100 to 2500 K) at 59 to 69 K/ps, with its pressure corrected to DFT's, to 45% of their starting temperature, and then to 300 K in a few ps. VASP, in r²SCAN at one k-point, without spin, then relaxed each glass's atoms and volume at 0 K. So fast a quench leaves more disorder than a real glass has, and the composition may really crystallise or unmix.", "cell": "Number 1 of 6. One cell's values scatter about the glass's.", "atoms_in_the_cell": {"B": 12, "Ni": 54, "Si": 34}, "structure": {"method": "A learned potential's quench, relaxed in r²SCAN by VASP.", "cubic_cell_side_angstrom": 10.225, "positions_angstrom": {"B": [[4.15, 6.61, 9.83], [3.59, 1.66, 6.6], [6.75, 1.45, 10.19], [7.2, 1.79, 6.88], [3.92, 2.97, 5.41], [1.97, 8.74, 8.81], [1.79, 2.2, 6.91], [3.5, 8.88, 8.11], [0.6, 5.95, 8.03], [4.63, 8.23, 7.03], [3.28, 8.09, 9.83], [0.88, 7.36, 9.08]], "Ni": [[4.9, 6.24, 7.87], [7.67, 2.94, 1.01], [0.36, 8.44, 2.92], [9.77, 4.23, 1.62], [6.83, 7.1, 1.17], [4.03, 7.41, 4.21], [5.58, 8.94, 5.27], [3.68, 9.81, 0.86], [5.4, 2.9, 9.86], [7.69, 7.63, 5.09], [4.72, 9.52, 3.09], [0.43, 5.59, 6.07], [5.32, 2.57, 7.06], [3.07, 2.37, 8.53], [2.52, 6.08, 0.76], [5.17, 8.67, 9.39], [5.54, 5.29, 0.13], [7.87, 8.9, 9.95], [2.53, 5.87, 8.48], [3.73, 5.02, 5.08], [0.35, 5.68, 10.07], [8.71, 6.43, 3.0], [4.69, 0.07, 7.21], [9.1, 9.65, 4.87], [7.27, 6.02, 7.07], [1.41, 8.34, 0.56], [6.75, 0.49, 8.41], [9.1, 7.03, 8.58], [10.12, 1.73, 0.87], [1.03, 7.72, 7.1], [3.74, 3.32, 3.23], [2.23, 0.19, 7.44], [8.05, 5.05, 9.72], [1.27, 2.52, 3.03], [7.73, 3.99, 3.63], [1.78, 6.7, 4.33], [2.31, 1.54, 5.04], [7.83, 0.59, 1.42], [4.39, 7.44, 1.55], [6.66, 8.36, 7.41], [5.46, 1.33, 1.79], [1.53, 0.22, 1.9], [8.1, 8.73, 2.61], [4.97, 1.36, 4.59], [0.42, 1.64, 8.5], [3.14, 2.2, 0.84], [7.72, 2.73, 8.56], [1.0, 3.87, 7.65], [1.41, 9.21, 5.1], [7.45, 3.69, 6.29], [0.05, 4.62, 3.89], [10.22, 9.38, 8.77], [5.53, 5.42, 3.2], [8.16, 1.72, 4.93]], "Si": [[5.47, 3.59, 1.8], [8.5, 5.45, 5.15], [6.15, 4.4, 8.23], [9.77, 3.46, 9.67], [9.39, 2.53, 6.77], [1.83, 4.0, 1.46], [6.77, 6.94, 9.15], [3.08, 6.93, 6.37], [7.16, 10.18, 6.1], [9.07, 4.81, 7.66], [9.08, 7.17, 0.78], [1.69, 3.77, 5.15], [0.72, 6.22, 2.27], [1.86, 0.58, 9.88], [3.35, 1.1, 2.88], [0.15, 0.23, 6.6], [4.67, 0.81, 9.46], [5.65, 6.59, 5.64], [0.43, 0.63, 3.86], [6.19, 7.68, 3.32], [5.78, 3.61, 4.7], [3.29, 5.69, 2.83], [9.11, 2.37, 2.89], [3.55, 4.27, 7.23], [6.07, 9.32, 1.23], [8.74, 0.82, 9.48], [7.42, 5.06, 1.72], [2.61, 8.5, 2.7], [3.49, 4.27, 9.9], [9.96, 7.47, 4.89], [9.73, 9.63, 1.11], [3.54, 9.76, 5.2], [6.89, 0.25, 3.56], [8.88, 8.54, 6.97]]}}, "density": {"method": "The volume that VASP's r²SCAN gave after the learned potential's quench.", "known_error": "Against 31 measured amorphous metals it was 3% high on average, and its root-mean-square error in a change was 9%.", "g_per_cm3": 6.61}, "resistivity": {"method": "Calculated by the Kubo–Greenwood formula, in r²SCAN without spin, by our plane-wave PAW DFT code, at 500 eV on a shifted 3×3×3 mesh. The formula's delta function is broadened to a half-width of 0.1 eV at 1/e of its height. The conductivity is averaged over the axes. The structure is VASP's relaxed one, with no thermal motion, so the temperature enters only by the Fermi function. Spin–orbit coupling, localisation beyond the cell, and a real sample's impurities, voids and surfaces are left out.", "known_error": "It narrowly missed our bar on 93 measured amorphous metals with under 40% of Mn, Fe and Co. It was about 10% low on average, and the root-mean-square error of the logarithm was 26% (32% among films), against 53% for one constant. By a split made afterwards, the 71 that are based on transition metals give 21% against 28%, with 83% of clearly different pairs in the right order, where our bar is 85%. All ten that measure over 300 µΩ cm came out at 0.4 to 0.7 of that. Only one of the 93 held nitrogen, and none was a boride or phosphide of an early transition metal.", "cautions": ["Some of these results are doubtful; see the notes after them."], "at_300_k_microohm_cm": 212.0, "at_other_broadenings_microohm_cm": {"0.05 eV": 233.0, "0.2 eV": 201.0, "0.4 eV": 188.0}, "notes_on_the_results": {"cautions": ["In this cell, the program found no broadening at which the conductivity is level at 300 K.", "The ten checked alloys that were calculated at over 200 µΩ cm came out at 0.5 to 1.4 of their measured values, and mostly too low."]}}, "density_of_states": {"method": "Our sums over the same levels, in r²SCAN without spin, by our plane-wave PAW DFT code, each broadened by exp(−x²/s²) with s = 0.15 eV, and counting both spins.", "known_error": "It wasn't checked against measurements. A measured Sommerfeld coefficient is larger than the bare one, by the electrons' coupling to vibrations and spins.", "at_the_fermi_level_per_ev_and_atom": 0.31}, "run_times": ["r²SCAN ground state and Kubo–Greenwood sums in our DFT code (100 atoms): 141 s on 16 vCPUs (AMD EPYC)."]}